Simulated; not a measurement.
{"formula": "C5H2Cl2N4", "space_group": "P2_12_12_1", "property": "electric field gradients and quadrupole couplings", "method": {"name": "r²SCAN+rVV10", "program": "dft", "known_error": "In our tests on 74 crystals, 83 quadrupole couplings of various elements lay typically 10% from the measured ones, and within 25% four times in five, though small ones can be far off."}, "notes": ["The gradients are for atoms at rest. Vzz is the tensor's principal value of largest size. A coupling is the size of eQVzz/h, for the isotope's tabulated quadrupole moment Q (Stone, IAEA, INDC(NDS)-0833, 2021). A site's number counts its element's sites in the structure's order.", "Our tests had no ²H, and no ¹⁴N in a molecule. Where water or a CH₃, NH₃ or NH₄ group turns, a measured coupling is an average, and can be far smaller.", "The remaining notes are on the crystal's structure and ground state.", "In a crystal of molecules, the gap in r²SCAN+rVV10 was typically 35 to 45% narrower than by G₀W₀ in our tests."], "caution": "Some of these results are doubtful; see the notes after them.", "values": {"sites": {"C1": {"Vzz_1e21_V_per_m2": -1.69, "asymmetry": 0.45}, "C2": {"Vzz_1e21_V_per_m2": -2.39, "asymmetry": 0.21}, "C3": {"Vzz_1e21_V_per_m2": -2.94, "asymmetry": 0.71}, "C4": {"Vzz_1e21_V_per_m2": 1.83, "asymmetry": 0.47}, "C5": {"Vzz_1e21_V_per_m2": -1.9, "asymmetry": 0.31}, "H1": {"Vzz_1e21_V_per_m2": 2.09, "asymmetry": 0.21, "isotope": "2H", "quadrupole_coupling_size_MHz": 0.144, "highest_NQR_line_MHz": 0.116}, "H2": {"Vzz_1e21_V_per_m2": 2.76, "asymmetry": 0.06, "isotope": "2H", "quadrupole_coupling_size_MHz": 0.191, "highest_NQR_line_MHz": 0.146}, "N1": {"Vzz_1e21_V_per_m2": -6.27, "asymmetry": 0.43, "isotope": "14N", "quadrupole_coupling_size_MHz": 3.1, "highest_NQR_line_MHz": 2.66}, "N2": {"Vzz_1e21_V_per_m2": -8.73, "asymmetry": 0.18, "isotope": "14N", "quadrupole_coupling_size_MHz": 4.31, "highest_NQR_line_MHz": 3.43}, "N3": {"Vzz_1e21_V_per_m2": 4.07, "asymmetry": 0.98, "isotope": "14N", "quadrupole_coupling_size_MHz": 2.01, "highest_NQR_line_MHz": 2.0}, "N4": {"Vzz_1e21_V_per_m2": -8.34, "asymmetry": 0.05, "isotope": "14N", "quadrupole_coupling_size_MHz": 4.12, "highest_NQR_line_MHz": 3.14}, "Cl1": {"Vzz_1e21_V_per_m2": 35.3, "asymmetry": 0.15, "Vzz_axis": "towards a neighbouring C", "isotope": "35Cl", "quadrupole_coupling_size_MHz": 69.7, "highest_NQR_line_MHz": 35.0}, "Cl2": {"Vzz_1e21_V_per_m2": 35.2, "asymmetry": 0.2, "Vzz_axis": "towards a neighbouring C", "isotope": "35Cl", "quadrupole_coupling_size_MHz": 69.5, "highest_NQR_line_MHz": 35.0}}}, "structure": {"cell": {"a": 5.491, "b": 9.544, "c": 13.006}, "sites": [["C", "4a", 0.0275, 0.0062, 0.0853], ["C", "4a", 0.017, 0.2722, 0.3921], ["C", "4a", 0.0428, 0.1832, 0.7628], ["C", "4a", 0.2137, 0.559, 0.8194], ["C", "4a", 0.2228, 0.2991, 0.3342], ["H", "4a", 0.0895, 0.886, 0.7734], ["H", "4a", 0.1932, 0.2176, 0.81], ["N", "4a", 0.0127, 0.551, 0.758], ["N", "4a", 0.1072, 0.8767, 0.0667], ["N", "4a", 0.109, 0.7769, 0.7809], ["N", "4a", 0.1607, 0.5477, 0.3596], ["Cl", "4a", 0.0872, 0.6041, 0.0911], ["Cl", "4a", 0.2002, 0.1398, 0.0311]], "relaxed_in": "r²SCAN+rVV10", "starting_structure": "a measured one from the Crystallography Open Database"}, "ground_state": {"method": "r²SCAN+rVV10", "program": "dft", "energy_above_hull_meV_per_atom": 179, "magnetic_order": "none"}, "notes_on_the_results": {"notes": ["By Löwdin's projections, Cl1's p orbital along the axis of Vzz holds 1.26 electrons, and the two across it 1.92 each on average; Cl2's p orbital along the axis of Vzz holds 1.26 electrons, and the two across it 1.93 each on average. These counts move charge from anions to cations, so they compare only between sites with like neighbours, and to about 0.03 electron. In our tests such counts followed large changes of a gradient, but not always those of about 10%.", "Where the asymmetry is near 1, Vzz's sign and axis say little."]}, "run_times": {"this_property": ["r²SCAN+rVV10 single point with electric field gradients (52 atoms, 60 k-points): 34 s on 16 vCPUs (Intel Xeon).", "r²SCAN+rVV10 single point (52 atoms, 60 k-points): 67 s on 16 vCPUs (Intel Xeon).", "Together these used 27 vCPU-minutes."]}}